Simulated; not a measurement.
{"formula": "KZrSe2F", "space_group": "P2_1/m", "property": "effective masses", "method": {"name": "r²SCAN+rVV10 without spin–orbit coupling or phonons, as the bare bands' conductivity masses, averaged over each edge's carriers at 300 K", "program": "The DFT code and BoltzTraP2 26.3.1", "known_error": "In our tests against HSE06 with spin–orbit coupling, r²SCAN's mean masses were 8% off for the electrons of 12 semiconductors and 13% off for the holes of nine, which were mostly too light."}, "notes": ["A carrier's mass is the harmonic mean over directions.", "The distance to the next band is the least at one k-point, among the states within 0.1 eV of the edge.", "Values are capped at 50 mₑ. A heavier mass is only rough, and the interpolation's noise can make it far too light.", "Coordinates of k are in the reciprocal axes of the conventional cell.", "The remaining notes are on the crystal's structure and ground state.", "The gap in r²SCAN+rVV10 is typically 20 to 30% too narrow, by our tests."], "values": {"electron_mass_mₑ": 0.83, "electron_masses_by_direction_mₑ": {"along b": 0.29, "at 2° from c": 9.5, "at 2° from the normal to the bc plane": "over 50"}, "electron_density_of_states_mass_mₑ": 3.4, "effective_density_of_conduction_states_at_300_K_per_cm3": 1.6e+20, "conduction_bottom_at": "zone-boundary point k = (0.5, 0, 0)", "distance_to_the_next_conduction_band_eV": 0.25, "hole_mass_mₑ": 0.48, "hole_masses_by_direction_mₑ": {"along b": 0.17, "at 2° from c": 3.4, "at 2° from the normal to the bc plane": 39}, "hole_density_of_states_mass_mₑ": 1.8, "effective_density_of_valence_states_at_300_K_per_cm3": 6.1e+19, "valence_top_at": "Γ", "distance_to_the_next_valence_band_eV": 0.17}, "structure": {"cell": {"a": 7.554, "b": 3.876, "c": 8.904, "beta": 108.17}, "sites": [["K", "2e", 0.1876, 0.25, 0.298], ["Zr", "2e", 0.3241, 0.25, 0.8173], ["Se", "2e", 0.6539, 0.25, 0.3766], ["Se", "2e", 0.6998, 0.25, 0.9696], ["F", "2e", 0.0462, 0.25, 0.7488]], "relaxed_in": "r²SCAN+rVV10", "starting_structure": "a calculated one from the Alexandria database"}, "ground_state": {"method": "r²SCAN+rVV10", "program": "dft", "energy_above_hull_meV_per_atom": 0, "magnetic_order": "none"}, "notes_on_the_results": {"notes": ["Electrons, whose edge lies at the zone-boundary point k = (0.5, 0, 0): 0.29 mₑ along b, 9.54 at 2° from c and 170 at 2° from the normal to the bc plane, with a harmonic mean of 0.83. Their density-of-states mass, with all bands and valleys, is 3.42 mₑ. At the edge's own wavevector, the next band lies 0.29 eV higher. Among the states within 0.1 eV of the edge, that vertical distance falls to about 0.25 eV."]}, "run_times": {"this_property": ["r²SCAN+rVV10 single point with band energies, 6 runs (10 atoms, 36 k-points): from 7 s (bands at 65 k-points) to 15 s (bands at 320 k-points) on 16 vCPUs (AMD EPYC), summing to 62 s.", "BoltzTraP2, band interpolation and Boltzmann transport (10 atoms, 5 bands, 628 irreducible k-points): 27 s on 4 vCPUs (AMD EPYC).", "Together these used 18 vCPU-minutes."]}}